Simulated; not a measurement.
{"formula": "FeSc2VO6", "space_group": "P1", "property": "relaxed structure and formation energy", "method": {"name": "r²SCAN+U (U = 2.5 eV on Fe and 1 eV on V)", "program": "dft", "known_error": "On oxides and halides with a U in our tests, it missed measured formation enthalpies by 0.03 eV per atom and volumes by 1% on average. Its competing phases and elements may have used any of our builds. Put on one zero, their energies agreed within 0.13 meV per atom in nine of ten, but about one magnetic run in fifty ended in another state."}, "notes": ["A learned potential took the relaxation's first steps, and DFT finished it. No distortion of lower symmetry was looked for, except any that an order of spins or orbitals brings, so the crystal may be unstable against one.", "The hull is built from a list of measured and predicted phases of these elements, in the same method. Most of those were relaxed by a learned potential and then loosely by DFT, which in a few left the potential's cell as it was.", "The energies of the metals with a U, and of O₂, F₂ and Cl₂, each have a shift that is fitted to measured formation enthalpies.", "A label such as Sc1 counts that element's sites, in the structure's order.", "Our list of phases has no other structure of this formula, so none was compared.", "Its gap is called direct or indirect in the zone of the magnetic cell, which is twice as large as the crystal's primitive cell and folds its bands.", "In our tests on oxides, the gap in r²SCAN with a U missed measured ones by 0.5 eV on average, and was about as often too wide as too narrow.", "r²SCAN+U can choose the wrong magnetic order, or give one to a crystal that really has none."], "caution": "Some of these results are doubtful; see the notes after them.", "values": {"formation_energy_eV_per_atom": -2.983, "energy_above_hull_meV_per_atom": 49, "band_gap_eV": 1.1, "gap_is_direct": true, "least_direct_gap_eV": 1.1, "density_g_per_cm3": 4.43, "volume_Å3_per_atom": 10.97, "magnetic_order": "antiferromagnetic", "kind_of_order_is_decided_in_this_method": true, "net_moment_μB_per_formula_unit": 0.0, "dimensions_of_bonding": 3, "is_polar": true, "nearest_neighbours_Å": {"V–O": 1.8, "Fe–O": 2.0, "Sc–O": 2.03}, "neighbours": {"Fe": "6 O at 2.00 to 2.35 Å [FeO₆ octahedron, uneven bonds, angles 78 to 104°]", "Sc1 and Sc2": "6 O at 2.03 to 2.26 Å [ScO₆ octahedron, uneven bonds, angles 74 to 107°]", "V": "6 O at 1.80 to 2.05 Å [VO₆ octahedron, uneven bonds, angles 80 to 100°]", "O1, O3 and O5": "1 V at 1.80 to 1.96 Å, 2 Sc at 2.04 to 2.26 Å and 1 Fe at 2.13 to 2.35 Å", "O2, O4 and O6": "1 V at 1.98 to 2.05 Å, 2 Sc at 2.03 to 2.17 Å and 1 Fe at 2.00 to 2.09 Å"}, "shortest_distances_of_other_pairs_Å": {"Sc–V": 2.88, "Fe–Sc": 2.98, "Fe–V": 3.69, "Sc–Sc": 3.72}, "lowest_mixture_of_other_formulas": [{"formula": "Sc2O3", "space_group": "Ia-3", "share_of_atoms": 0.5, "formation_energy_eV_per_atom": -3.946, "structure_is_from": "the Materials Project"}, {"formula": "FeVO3", "space_group": "R-3", "share_of_atoms": 0.5, "formation_energy_eV_per_atom": -2.118, "structure_is_by_analogy": true}], "energy_above_that_mixture_meV_per_atom": 49}, "structure": {"cell": {"a": 5.151, "b": 5.219, "c": 5.519, "alpha": 117.47, "beta": 90.75, "gamma": 118.95}, "sites": [["Fe", "1a", 0, 0, 0], ["Sc", "1a", 0.2142, 0.4402, 0.6384], ["Sc", "1a", 0.7118, 0.4327, 0.1421], ["V", "1a", 0.5079, 0.0196, 0.5244], ["O", "1a", 0.1335, 0.5621, 0.3364], ["O", "1a", 0.3147, 0.2073, 0.8055], ["O", "1a", 0.3926, 0.1908, 0.3199], ["O", "1a", 0.6101, 0.9263, 0.8227], ["O", "1a", 0.7644, 0.9229, 0.3389], ["O", "1a", 0.8876, 0.4989, 0.8116]], "relaxed_in": "r²SCAN+U (U = 2.5 eV on Fe and 1 eV on V)", "before_relaxation": {"source": "a calculated one from the Alexandria database", "space_group": "P1", "cell": {"a": 5.213, "b": 5.281, "c": 5.59, "alpha": 117.54, "beta": 90.5, "gamma": 119.14}, "sites": [["Fe", "1a", 0, 0, 0], ["Sc", "1a", 0.2134, 0.4365, 0.6345], ["Sc", "1a", 0.7129, 0.4323, 0.1413], ["V", "1a", 0.5074, 0.0189, 0.5249], ["O", "1a", 0.1301, 0.5556, 0.3318], ["O", "1a", 0.3152, 0.2072, 0.8028], ["O", "1a", 0.3957, 0.1934, 0.3182], ["O", "1a", 0.6062, 0.9233, 0.8202], ["O", "1a", 0.7664, 0.9186, 0.3346], ["O", "1a", 0.8903, 0.498, 0.8099]]}}, "notes_on_the_results": {"notes": ["Through its 6 O, Fe shares a face with 1 Sc, edges with 3 Sc, and corners with 3 Sc and 6 V. Through its 6 O, Sc1 shares a face with 1 Fe, edges with 3 V, and corners with 3 Fe and 6 Sc (Sc–O–Sc 124 to 133°). Through its 6 O, Sc2 shares a face with 1 V, edges with 3 Fe, and corners with 6 Sc (Sc–O–Sc 124 to 133°) and 3 V. Through its 6 O, V shares a face with 1 Sc, edges with 3 Sc, and corners with 6 Fe and 3 Sc.", "The formation energy is relative to Fe's fitted energy, hcp Sc (ferromagnetic in r²SCAN, unlike the real metal; the moments lower that metal by about 40 meV per Sc atom), V's fitted energy and O₂'s fitted energy.", "Occupations of the d shells' natural orbitals, out of 1 for each spin, with U = 2.5 eV on Fe and 1 eV on V: Fe, majority 1.00 × 2, 0.99 × 2, 0.98 and minority 0.96, 0.14, 0.08, 0.04 × 2; V, majority 0.98, 0.36, 0.28, 0.23, 0.22 and minority 0.32, 0.29, 0.18, 0.17, 0.12.", "The electrons with a U may settle in several states, and this is the lowest that a search found in this cell."]}, "run_times": {"relaxation_and_ground_state": ["The learned potential PET-OMat, first guess at the structure, which DFT may not use (10 atoms): 9 s on 4 vCPUs (AMD EPYC).", "r²SCAN+U single point, 6 runs: from 17 s (20 atoms, 24 k-points, spin-polarised, light settings) to 54 s (10 atoms, 100 k-points, spin-polarised) on 4 vCPUs (AMD EPYC), summing to 3.2 min.", "r²SCAN+U single point, 23 runs (spin-polarised): from 9 s (10 atoms, 216 k-points, light settings) to 55 s (20 atoms, 108 k-points, light settings) on 16 vCPUs, summing to 11 min.", "r²SCAN+U search for the lowest filling of the orbitals, 2 runs (spin-polarised, light settings): 28 s (20 atoms, 12 k-points) and 2.7 min (10 atoms, 3×3×3 k-mesh) on 4 vCPUs (AMD EPYC).", "r²SCAN+U relaxation, 3 runs (spin-polarised): from 33 s (10 atoms, 7×7×7 k-mesh, 2 steps) to 72 s (10 atoms, 210 k-points, 10 steps) on 16 vCPUs (AMD EPYC), summing to 2.5 min.", "r²SCAN+U single point with band energies, 2 runs (20 atoms, 192 k-points, spin-polarised): 38 s (bands at 37 k-points) and 51 s (bands at 134 k-points) on 16 vCPUs (AMD EPYC).", "Together these used 4.4 vCPU-hours."]}}